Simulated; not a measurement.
{"formula": "NaAg2SbS4", "space_group": "I-42m", "property": "orbital make-up of the electronic states", "method": {"name": "r²SCAN+rVV10, with Löwdin's projections of the states", "program": "our DFT code", "known_error": "In our tests on 61 crystals, our DFT code and VASP agreed within 0.05 eV on a centre and 1 point on a share nine times in ten, but another choice of orbitals often changes a share by 10 to 60% of itself, and typically moves a centre by 0.1 eV, or by 0.3 for an early metal's d and 0.7 for a metal's p."}, "notes": ["Our DFT code projects the states on free atoms' orbitals, made orthogonal by Löwdin's method, and our own script averages over energy, so counts and shares are approximate.", "A shell's centre is the mean energy of the middle 80% of its filled states, over all its element's atoms, and its marks are the means around their 10% and 90% points. Its count includes its share of the bonds, so a formally empty shell has one too.", "Energies are from the valence-band top, and states are counted down to −12 eV, or −17 for Sb 5s, Sb 5p and S 3p. A shell may have gaps between its marks, so its centre is a mean and needn't be a level. Weight in a distant band can pull a mark far out, and the centre too.", "The shares of the highest filled and the lowest empty state are means over any states that are degenerate with them. Those within 0.3 eV can differ, since a flatter band nearby can outweigh that state.", "These states are calculated without spin–orbit coupling, which would split Sb 5p.", "The remaining notes are on the crystal's structure and ground state.", "r²SCAN+rVV10 puts Cu's and Ag's filled d levels too high, so such a compound's gap is typically 0.6 to 1.1 eV too narrow, and can close."], "caution": "Some of these results are doubtful; see the notes after them.", "structure": {"cell": {"a": 6.232, "c": 10.216}, "sites": [["Na", "2a", 0, 0, 0], ["Ag", "4d", 0, 0.5, 0.25], ["Sb", "2b", 0, 0, 0.5], ["S", "8i", 0.2209, 0.2209, 0.3701]], "relaxed_in": "r²SCAN+rVV10", "starting_structure": "a calculated one from the Alexandria database"}, "values": {"filled_shells": {"Ag 4d": {"electrons_per_atom": 9.8, "centre_eV": -2.99, "lower_mark_eV": -4.3, "upper_mark_eV": -1.1}, "Sb 5s": {"electrons_per_atom": 1.4, "centre_eV": -11.02, "lower_mark_eV": -14.5, "upper_mark_eV": -7.4}, "Sb 5p": {"electrons_per_atom": 2.5, "centre_eV": null, "lower_mark_eV": null, "upper_mark_eV": -2.3}, "S 3p": {"electrons_per_atom": 4.8, "centre_eV": -2.76, "lower_mark_eV": -5.3, "upper_mark_eV": -0.5}}, "shares_within_0.3_eV_of_the_valence_band_top_percent": {"S 3p": 66, "Ag 4d": 30, "Sb 5p": 1, "the rest": 4}, "shares_within_0.3_eV_of_the_conduction_band_bottom_percent": {"S 3p": 39, "Sb 5s": 17, "Ag 4d": 1, "the rest": 43}, "shares_of_the_highest_filled_state_percent": {"S 3p": 68, "Ag 4d": 28, "the rest": 3}, "shares_of_the_lowest_empty_state_percent": {"S 3p": 30, "Sb 5s": 16, "the rest": 53}}, "ground_state": {"method": "r²SCAN+rVV10", "program": "our DFT code", "energy_above_hull_meV_per_atom": 46, "magnetic_order": "none"}, "notes_on_the_results": {"notes": ["Part of Sb 5p lies far down, among the s bands, which pull its lower mark down to −12.9 eV, and can pull its centre too, which comes out at −6.38 eV, so neither is given as a value.", "The rest of the states lies in shells that aren't named, such as most elements' outer s, or in no orbital, as between the atoms. At the conduction-band bottom it is so large that the named shells are a poor description. Most metals' empty p shells aren't projected on, so their neighbours' counts and shares take in part of that weight."]}, "run_times": {"this_property": ["Our DFT code, r²SCAN+rVV10 single point with density of states (8 atoms, 5×5×5 k-mesh, 11×11×11 k-mesh for the density of states): 25 s on 16 vCPUs (Intel Xeon)."]}}